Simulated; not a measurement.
{"reaction": "Cu(nacnac)(PF3) → Cu(nacnac) + PF3", "what": "Loss of PF3 from (N,N'-dimethyl-2,4-pentanediiminato)(trifluorophosphine)copper as a neutral molecule, in the gas", "ligands": {"nacnac": "N,N'-dimethyl-2,4-pentanediiminato", "PF3": "trifluorophosphine"}, "about": "Each species is calculated as one uncharged molecule in vacuum, in its lowest form found, whatever its form in a real solid, liquid or vapour. Molecules are chosen to fill series, and some have never been made.", "series": ["Loss of L from Cu(nacnac)L as a neutral molecule, in the gas", "Loss of PF3 from Cu(PF3)Z as a neutral molecule, in the gas"], "method": {"program": "Our DFT code, in Gaussian basis sets, with all electrons and scalar relativity (X2C).", "structures": "Shapes, conformers and spins were searched with the learned potential OrbMol-v2. The lowest few of each spin were then relaxed in PBE0-D3(BJ), which also gave the harmonic vibrations. That used x2c-TZVPPall on C and H, and the energies' basis on other atoms.", "energies": "Single points on those structures, each with a search for lower electronic states, in x2c-TZVPPall (quadruple zeta from K on) with added diffuse functions, and with no counterpoise correction. Open shells are unrestricted, and so is a singlet where that lowers it. Each species has the spin that is lowest in ωB97M-V, which is the main method. ωB97M(2) is a double hybrid. Its second-order term can fail badly for a partly filled d shell, above all in the first row.", "CCSD(T)": "On restricted Hartree–Fock orbitals, in x2c-TZVPPall, plus MP2's change on going to x2c-QZVPPall with added diffuse functions. Hf to Hg instead have cc-pwCVTZ-PP and cc-pwCVQZ-PP, with core potentials. The valence is correlated, with any shells just under it, and the rest is frozen. It isn't extrapolated to a complete basis.", "ωB97M-V in PySCF": "A repeat in a second code, PySCF, on the same structures, in def2-TZVPPD, which has core potentials beyond Kr and otherwise no relativity.", "thermal_terms": "An ideal gas at 1 bar, of rigid rotors with PBE0-D3(BJ)'s unscaled harmonic vibrations. The entropy of modes under about 100 cm⁻¹ is damped by Grimme's formula. Only one conformer counts, so entropies and free energies of floppy molecules are rough. All the methods share these terms, and the spin–orbit shift.", "charges_and_bond_orders": "Intrinsic charges and spin populations come from our DFT code's own form of intrinsic atomic orbitals, and bond orders are Wiberg–Mayer indices in similar orbitals.", "spin_orbit_coupling": "Only degenerate radicals' first-order lowering is counted, from their PBE0 orbitals, or for a free atom from our DFT code's built-in PBE atom."}, "check_against_measurements": "On 25 measured binding enthalpies of neutral ligands (mostly CO on transition metals, and amines and ethers on group 13), ωB97M-V is off by a mean of 13 kJ/mol (12%), and misses the marks that were set beforehand. Its changes between like molecules are 52% off, and 23 of the 27 clear ones have the right sign. The other methods' mean errors are PBE0-D3(BJ) 14% (a miss), r²SCAN-D4 17% (a miss), ωB97M(2) 27% (a miss), CCSD(T) 9.9% on 18. CCSD(T)'s leaves out 2 cases with a free Cu atom or opposed spins, withheld by a rule made after this check showed that such values can be far off.", "check_of_the_search": "Of 139 random reactions that were searched again, with 2.5 times the effort and other random starts, 0 of 263 species and 2 of 32 saddles came out over 4 kJ/mol lower. The largest fall in a barrier was 41 kJ/mol (13%). The reaction enthalpies moved by a mean of 0.1 kJ/mol (0.04%). That leaves out 1 whose repeat hadn't ended.", "products_less_reactants": {"enthalpy_at_298_K_kJ_per_mol": {"ωB97M-V": 114.0, "PBE0-D3(BJ)": 126.5, "r²SCAN-D4": 153.9, "ωB97M(2)": 138.8, "CCSD(T)": 116.9, "ωB97M-V in PySCF": 105.1}, "agreement": "The 6 values agree on its sign. They span 49 kJ/mol, or 43% of ωB97M-V's.", "its_parts_kJ_per_mol": {"ωB97M-V electronic energy": 121.1, "spin–orbit shift": 0.0, "PBE0-D3(BJ) zero-point energy": -6.2, "heating to 298 K": -1.0}, "PBE0-D3(BJ)_entropy_at_298_K_J_per_mol_K": 163, "ωB97M-V_Gibbs_energy_at_1_bar_kJ_per_mol": {"298 K": 65, "500 K": 30, "700 K": -5}, "D3(BJ)_dispersion's_part_of_PBE0's_value_kJ_per_mol": 13.5}, "the_broken_bond_in_PBE0-D3(BJ)": {"ligand": "PF3", "distances_Å": {"Cu–P": 2.062}, "bond_order": 0.64, "relaxed_force_constant_N_per_m": 200, "ligand's_intrinsic_charge_e": -0.04, "ligand's_Bader_charge_e": -0.02, "electronic_energy_to_part_the_unrelaxed_fragments_kJ_per_mol": 160, "their_relaxation_afterwards_kJ_per_mol": {"the rest": -27, "the ligand": 0}}, "ceilings_on_the_rate": {"method": "A rough ceiling, as no path was searched: the equilibrium constant, times the rate at which the two products would rejoin if every collision of hard spheres 5 Å across did so, and at most kT/h. A barrier to rejoining, a change of spin or the need to line up makes the real rate lower, perhaps by powers of ten. It's the forward rate alone, in the high-pressure limit, so a small molecule at a reactor's pressure can be far slower, and a surface far faster. The rates aren't checked against measurements, and an error of 10 kJ/mol changes one 8-fold at 300 °C. The methods share their entropies, whose error can be tenfold too, and isn't in the spread.", "200 °C": {"log10_of_the_rate_per_s": {"ωB97M-V": 5.9, "PBE0-D3(BJ)": 4.5, "r²SCAN-D4": 1.5, "ωB97M(2)": 3.2, "CCSD(T)": 5.6}, "spread_across_methods_in_powers_of_ten": 4.4, "in_ωB97M-V": {"set_by": "the products' parting", "ΔH_kJ_per_mol": 112, "log10_of_the_prefactor_of_exp(−ΔH/RT)_per_s": 18.2}}, "300 °C": {"log10_of_the_rate_per_s": {"ωB97M-V": 8.1, "PBE0-D3(BJ)": 7.0, "r²SCAN-D4": 4.5, "ωB97M(2)": 5.9, "CCSD(T)": 7.9}, "spread_across_methods_in_powers_of_ten": 3.6, "in_ωB97M-V": {"set_by": "the products' parting", "ΔH_kJ_per_mol": 110, "log10_of_the_prefactor_of_exp(−ΔH/RT)_per_s": 18.1}}, "400 °C": {"log10_of_the_rate_per_s": {"ωB97M-V": 9.7, "PBE0-D3(BJ)": 8.7, "r²SCAN-D4": 6.6, "ωB97M(2)": 7.7, "CCSD(T)": 9.4}, "spread_across_methods_in_powers_of_ten": 3.1, "in_ωB97M-V": {"set_by": "the products' parting", "ΔH_kJ_per_mol": 109, "log10_of_the_prefactor_of_exp(−ΔH/RT)_per_s": 18.1}}}, "species": [{"species": "Cu(nacnac)(PF3)", "name": "(N,N'-dimethyl-2,4-pentanediiminato)(trifluorophosphine)copper", "formula": "C7H13CuF3N2P", "spin": "singlet", "starts_relaxed": {"by the learned potential": 40, "by DFT, until clearly higher": 2}, "in_PBE0-D3(BJ)": {"bonds_to_the_centre": [{"ligand": "nacnac", "count": 1, "binds": "by 2 of its 2 possible donor atoms", "distances_Å": {"Cu–N": [1.908, 1.908]}, "sum_of_those_bonds'_orders": 0.56, "ligand's_intrinsic_charge_e": -0.66}, {"ligand": "PF3", "count": 1, "distances_Å": {"Cu–P": 2.062}, "bond_order": 0.64, "relaxed_force_constant_N_per_m": 200, "ligand's_intrinsic_charge_e": -0.04}], "angles_degrees": {"N–Cu–N": [102], "N–Cu–P": [129]}, "centre's_charge_e": {"intrinsic": 0.7, "Bader": 0.55}, "dipole_moment_D": 1.5, "highest_filled_level_eV": -5.42, "orbital_gap_eV": 4.48, "zero_point_energy_kJ_per_mol": 537.3, "entropy_at_298_K_J_per_mol_K": 549, "strongest_harmonic_infrared_bands_[cm⁻¹,km/mol]": [[878, 353], [894, 342], [1534, 314], [1586, 261], [1613, 234]], "atoms_Å": "Cu 0.000 0.000 0.000; C 3.882 1.189 1.159; C 2.573 0.461 1.020; N 1.658 0.925 0.185; C 1.965 2.128 -0.563; C 2.416 -0.687 1.809; C 1.331 -1.569 1.908; C 1.493 -2.716 2.867; N 0.206 -1.450 1.223; C -0.830 -2.442 1.434; H 3.726 2.217 1.493; H 4.531 0.691 1.875; H 4.404 1.243 0.200; H 1.114 2.394 -1.187; H 2.176 2.984 0.088; H 2.831 1.998 -1.223; H 3.261 -0.929 2.438; H 1.400 -3.675 2.350; H 0.719 -2.696 3.637; H 2.464 -2.682 3.355; H -1.691 -2.202 0.814; H -1.172 -2.474 2.474; H -0.500 -3.452 1.165; F -1.636 -0.137 -2.653; P -1.609 0.456 -1.207; F -1.931 1.945 -1.573; F -3.062 0.053 -0.781"}}, {"species": "Cu(nacnac)", "name": "(N,N'-dimethyl-2,4-pentanediiminato)copper", "formula": "C7H13CuN2", "spin": "singlet", "spins_tried": ["singlet", "triplet"], "starts_relaxed": {"by the learned potential": 30, "by DFT, until clearly higher": 2}, "in_PBE0-D3(BJ)": {"bonds_to_the_centre": [{"ligand": "nacnac", "count": 1, "binds": "by 2 of its 2 possible donor atoms", "distances_Å": {"Cu–N": [1.844, 1.844]}, "sum_of_those_bonds'_orders": 0.78, "ligand's_intrinsic_charge_e": -0.63}], "angles_degrees": {"N–Cu–N": [121]}, "centre's_charge_e": {"intrinsic": 0.63, "Bader": 0.57}, "dipole_moment_D": 0.06, "highest_filled_level_eV": -5.25, "orbital_gap_eV": 4.65, "zero_point_energy_kJ_per_mol": 508.7, "entropy_at_298_K_J_per_mol_K": 439, "strongest_harmonic_infrared_bands_[cm⁻¹,km/mol]": [[1423, 343], [1466, 114], [1525, 462], [1578, 174], [3004, 186]], "atoms_Å": "Cu 0.000 0.000 0.000; C 2.322 -3.266 -0.296; C 1.649 -1.921 -0.370; N 0.532 -1.735 0.327; C 0.001 -2.812 1.128; C 2.284 -0.961 -1.193; C 2.008 0.382 -1.539; C 2.992 1.030 -2.477; N 0.975 1.101 -1.113; C 0.823 2.468 -1.553; H 3.222 -3.290 -0.906; H 2.598 -3.509 0.734; H 1.652 -4.058 -0.639; H -0.253 -3.693 0.528; H -0.909 -2.476 1.620; H 0.700 -3.136 1.908; H 3.182 -1.339 -1.662; H 3.786 0.341 -2.751; H 2.496 1.366 -3.391; H 3.444 1.914 -2.019; H 0.716 2.547 -2.641; H -0.072 2.892 -1.103; H 1.672 3.097 -1.261"}}, {"species": "PF3", "name": "phosphorus trifluoride", "formula": "F3P", "smiles": "FP(F)F", "spin": "singlet"}], "run_times": ["search over shapes, conformers and spins, with the learned potential OrbMol-v2, 3 runs (4 to 27 atoms): 13 to 184 s each on 4 vCPUs (AMD EPYC, Intel Xeon).", "PBE0-D3(BJ) relaxations and vibrations, in our DFT code (27 atoms): 360 s on 16 vCPUs (AMD EPYC).", "single points in four functionals, with PBE0's charges and bond orders, in our DFT code (27 atoms): 206 s on 16 vCPUs (AMD EPYC).", "PBE0-D3(BJ) relaxations and vibrations, in our DFT code (23 atoms): 264 s on 8 vCPUs (AMD EPYC).", "single points in four functionals, with PBE0's charges and bond orders, in our DFT code (23 atoms): 168 s on 8 vCPUs (AMD EPYC).", "PBE0-D3(BJ) relaxations and vibrations, in our DFT code (4 atoms): 23 s on 4 vCPUs (AMD EPYC).", "single points in four functionals, with PBE0's charges and bond orders, in our DFT code (4 atoms): 13 s on 4 vCPUs (AMD EPYC).", "CCSD(T) in a triple-zeta basis, and MP2 in a quadruple-zeta one, in our DFT code, 2 runs (23 to 27 atoms): 33 to 54 s each on one H200.", "CCSD(T) in a triple-zeta basis, and MP2 in a quadruple-zeta one, in our DFT code (4 atoms): 8 s on 4 vCPUs (AMD EPYC).", "PBE0-D3(BJ) single points of the two unrelaxed fragments, in our DFT code (23 atoms): 34 s on 8 vCPUs (AMD EPYC)."]}